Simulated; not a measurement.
{"property": "adsorption energy", "adsorbate": "HBr", "adsorbate_name": "hydrogen bromide", "adsorbate_formula": "HBr", "surface": "bare TiC(100)", "series": ["Adsorption of the hydrogen halides on bare TiC(100), changing the halogen", "Adsorption of HBr on the bare (100) faces of cubic nitrides and carbides, changing the compound"], "definition": "The energy of the slab with one adsorbate, less those of the relaxed clean slab and the free adsorbate, so that a negative one means binding. It has no zero-point, thermal or spin–orbit term.", "method": "Plane-wave PAW DFT, with a dipole correction and Gaussian smearing of 0.2 eV, extrapolated to none. r²SCAN+rVV10 relaxed the slabs at a cutoff of 570 eV with a shifted 2×2 mesh, and their energies are single points with a Γ-centred 3×3 mesh. rev-vdW-DF2, vdW-DF2 and RPBE each relaxed the lowest structure and its references again, with no search of its own (so a looser form may be lower in it) and with the slab scaled to its own lattice, at 510 eV (570 for vdW-DF2). The free adsorbate is in a box, at Γ with 0.01 eV of smearing. The DFT code's cutoffs are the middle of a smooth edge, and its single points have its search for lower electronic states. The slab's runs have no spin.", "slab": "The slab was cut from the bulk crystal, with 4 atomic layers. The lowest 2 are held at the bulk's places. Its cell has 52 Ti and 52 C, and one adsorbate on one side, which is 0.82 per nm².", "search": "The learned potential PET-MAD with D3 and another learned potential proposed poses from 208 starts and 24 further moves. DFT took a few steps in 16 trials, and went on to relax 7. The search was for the whole molecule, and didn't look for its reactions, whose products may lie much lower. Starts were put in contact, so a barrier may lie between the gas and a structure here.", "known_errors": "Against 5 measured energies of small molecules on RuO₂, IrO₂ and TiN, r²SCAN+rVV10 failed our check. It missed them by 0.47 eV on average (41% of their mean), mostly binding too strongly. The other methods' errors in the energies were 31% in rev-vdW-DF2, 17% in vdW-DF2 and 36% in RPBE. None of those adsorbates had Br. Against the RPA on its own structures, on Cu, Ru, Mo and TiN, r²SCAN+rVV10 bound molecules more strongly by 0.42 eV on average (44%, in 38 cases), and atoms and radicals by 0.45 eV (12%, in 17). rev-vdW-DF2 did so by 21% and 13%. In 70 random cases, two searches that were at least as thorough as this one differed by over 0.05 eV in five (by up to 1.2 eV, or about 50%), and in a sixth only one of them found a minimum with the molecule whole. So a lower structure is missed in a few per cent or more. In 25 cases, 1.3 to 2 times the area moved the energy by 0.02 eV on average (1%), and 0.19 at most. On ten metallic faces two more held layers moved CO's and O's energies by 0.06 eV on average (2%), and by 0.13 at most.", "lower_product_from_another_start": {"about": "So in r²SCAN+rVV10 the whole adsorbate is at best metastable. The barrier to this wasn't calculated and may be high, and other products may lie lower.", "binding": "It is split into Br (bonded to the surface's Ti) and H (bonded to the surface's C). Within the adsorbate 1 Br–H bond opened. Within the slab 4 Ti–C bonds opened and 1 Ti–C and 1 C–C bonds formed.", "energy_from_the_same_zero_eV": {"r²SCAN+rVV10": -1.69, "rev-vdW-DF2": -1.53, "vdW-DF2": -1.79, "RPBE": -1.23}}, "in_r²SCAN+rVV10": {"geometry": {"about": "A bond here is a distance within 0.4 Å of the sum of two covalent radii, or 0.3 Å with H.", "binding": "Its Br is bonded to 1 Ti of the surface.", "bonds_to_the_surface": {"adsorbate Br to surface Ti (which had 5 C among its neighbours)": {"ang": [3.01], "bond_index_ICOBI": [0.16]}}, "height_of_its_lowest_Br_over_the_outermost_C_and_Ti_ang": 2.99, "its_most_changed_bonds_free_and_adsorbed_ang": {"Br–H": [[1.418, 1.424]]}, "largest_move_in_the_slab_but_for_H_ang": {"Ti": 0.04}, "shortest_distance_to_its_periodic_images_ang": 9.64}, "parts_of_the_energy_eV": {"straining_the_slab": 0.02, "straining_the_adsorbate": 0.0, "joining_the_two_in_those_shapes": -0.35}, "rVV10's_term_within_the_whole_eV": -0.16, "bader_charges_e": {"net_on_the_adsorbate's_atoms": 0.0, "at_its_closest_bonds_before_and_after": {"adsorbate Br": [-0.13, -0.15], "surface Ti (which had 5 C among its neighbours)": [1.78, 1.79]}}, "dipole_of_the_free_adsorbate_debye": 0.83, "work_function_clean_and_covered_eV": [4.51, 4.28], "d_band_centre_of_the_clean_site_from_the_fermi_level_eV": {"Ti": 1.78}, "vibrations": {"about": "Harmonic and unscaled. The slab is fixed but for atoms bonded to the adsorbate (unless 6.5 or more times as heavy as their partner), so some modes are partly the slab's. The zero-point change is with all of it fixed. The adsorbed list has only modes with over 12% of their kinetic energy on the adsorbate, so it may lack the Br–Ti stretching against the surface, in which mostly the slab's lighter atom moves. Modes against the surface are rough, and those under 100 cm⁻¹ aren't listed.", "free_per_cm": [2640], "adsorbed_per_cm": [2581, 223, 129], "change_of_zero_point_energy_on_adsorption_eV": 0.03}, "structure": {"about": "In Å, from the slab's nearest atom, with z along the outward normal.", "cell_ang": [[11.016, 0.0, 0.0], [0.0, 11.016, 0.0], [0.0, 0.0, 24.0]], "adsorbate": ["Br -0.10 -0.02 3.00", "H 1.28 0.27 3.19"], "nearest_atoms_of_the_slab": ["Ti 0.00 0.00 0.00", "C 2.12 0.42 0.07", "C -2.12 -0.42 0.07", "C 0.43 -2.13 0.05", "C -0.42 2.13 0.05", "Ti 1.70 2.55 -0.05", "Ti 2.54 -1.70 -0.05", "Ti -1.70 -2.55 -0.04", "Ti -2.54 1.70 -0.04", "Ti 4.24 0.85 -0.04"]}}, "as_the_other_functionals_relaxed_it": {"rev-vdW-DF2": {"lattice_longer_by_percent": 0.0, "bond_from_its_Br_to_Ti_ang": 3.01}, "vdW-DF2": {"lattice_longer_by_percent": 2.0, "binding": "Its Br is near enough to the surface's Ti for a long or partial bond.", "distance_from_its_Br_to_Ti_ang": 3.25}, "RPBE": {"lattice_longer_by_percent": 0.9, "binding": "No atom of it is within bonding distance of the surface, and it has no ordinary hydrogen bond.", "distance_from_its_H_to_C_ang": 1.94}}, "orbital_levels_from_the_vacuum_eV": {"about": "An empty level within 1.2 eV of the vacuum is left out.", "r²SCAN+rVV10": {"free_adsorbate": {"highest_filled": -7.74}}}, "runs_below": "They are those on the slab with its adsorbate, and any that ran out of memory. The references' had like inputs, and are left out with their warnings. The first steps were stopped after six on purpose, which the DFT code can call a failure.", "run_times": ["relaxations with a learned potential, and not DFT (106 atoms): 25 s on one shared H100.", "search for poses with the learned potential PET-MAD-S 1.6.0 and D3 (106 atoms): 640 s on 16 vCPUs (AMD EPYC).", "r²SCAN+rVV10 first steps from several poses in the DFT code, 5 runs (106 atoms): 494 to 1,127 s each on 8 vCPUs (AMD EPYC, Intel Xeon).", "r²SCAN+rVV10 relaxation, 5 runs (106 atoms): 107 to 1,595 s each on 8 vCPUs (Intel Xeon).", "r²SCAN+rVV10 forces at displaced structures, for vibrations, in the DFT code (106 atoms): 1,904 s on 8 vCPUs (Intel Xeon).", "run in the DFT code that needed more memory, 2 runs: 390 to 753 s each on 8 vCPUs (AMD EPYC, Intel Xeon).", "r²SCAN+rVV10 single point (106 atoms): 403 s on 16 vCPUs (Intel Xeon).", "r²SCAN+rVV10 single point, 2 runs (106 atoms): 445 to 448 s each on 8 vCPUs (AMD EPYC, Intel Xeon).", "rev-vdW-DF2 relaxation, 2 runs (106 atoms): 107 to 142 s each on 8 vCPUs (Intel Xeon).", "rev-vdW-DF2 single point, 2 runs (106 atoms): 98 to 132 s each on 8 vCPUs (AMD EPYC).", "vdW-DF2 relaxation, 2 runs (106 atoms): 221 to 792 s each on 8 vCPUs (AMD EPYC, Intel Xeon).", "vdW-DF2 single point, 2 runs (106 atoms): 139 to 187 s each on 8 vCPUs (AMD EPYC, Intel Xeon).", "RPBE relaxation, 2 runs (106 atoms): 307 to 603 s each on 8 vCPUs (AMD EPYC, Intel Xeon).", "RPBE single point, 2 runs (106 atoms): 74 to 154 s each on 8 vCPUs (AMD EPYC, Intel Xeon)."]}